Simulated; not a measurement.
{"formula": "Ca3YZr2N6", "space_group": "C2/m", "property": "optical response and colour of a metal", "method": {"name": "r²SCAN", "program": "dft", "known_error": "In our tests on 21 metals, its reflectance near 633 nm missed the measured one by 4 percentage points in the median, but by 19 to 28 in copper, TiN and AuAl₂, and in an earlier test by 38 in VN."}, "notes": ["The spectrum is that of independent particles, without local fields or spin–orbit coupling. The free electrons' damping isn't calculated, but taken as 0.1 eV. The transitions between bands are smeared by 0.1 eV, and their lifetimes, which would smooth peaks and dips, are left out.", "A reflectance is a flat surface's at normal incidence, and the colour is that of its mirror reflection in daylight. They and ε are means over polarisations. The film is free-standing and has that mean ε, and the sunlight is AM1.5G. The sphere is far smaller than the wavelength, and a value for a range is a mean over photon energy.", "The lowest plasmon is taken as the first energy at which ε₁ rises through zero with an ε₂ under 2, or under 5 if that zero is sharp. The strongest peak of energy loss can lie far higher. Over 8 eV ε₁ often grazes zero, so the plasmon can be many eV wide, and another zero could have counted. Its energy hasn't been tested against measurement."], "values": {"unscreened_plasma_energy_of_free_electrons_eV": 2.41, "least_unscreened_plasma_energy_over_polarisations_eV": 2.31, "polarisation_of_plasmon_and_onset": "none, as they are those of the mean ε", "lowest_plasmon_eV": 12.93, "interband_onset_eV": null, "reflectance_percent": {"450 nm": 22, "550 nm": 30, "633 nm": 27, "650 nm": 26}, "permittivity_at_633_nm": {"ε1": 8.9, "ε2": 3.7}, "interband_ε2": {"0.5 eV": 19, "0.75 eV": 9.5, "1 eV": 2.4, "1.25 eV": 1.4, "1.5 eV": 0.82, "2 eV": 4.3, "3 eV": 4.4, "5 eV": 3.1}, "colour_CIELAB": {"L*": 60, "a*": -3, "b*": 9, "C*": 10}, "sunlight_absorbed_by_an_opaque_piece_percent": 71, "daylight_through_a_10_nm_film_percent": 54, "width_of_hyperbolic_range_eV": 0.0, "absorption_of_a_small_sphere_in_water_um2_per_um3": {"400 to 700 nm": 12, "700 to 1350 nm": 11}, "mean_interband_ε2_from_800_to_2500_nm": 5.5}, "structure": {"cell": {"a": 5.837, "b": 10.113, "c": 5.951, "beta": 109.12}, "sites": [["Ca", "2a", 0, 0, 0], ["Ca", "4g", 0, 0.333, 0], ["Y", "2d", 0, 0.5, 0.5], ["Zr", "4h", 0, 0.167, 0.5], ["N", "4i", 0.2243, 0, 0.7207], ["N", "8j", 0.2477, 0.3253, 0.7189]], "relaxed_in": "r²SCAN", "starting_structure": "a calculated one from the Alexandria database"}, "ground_state": {"method": "r²SCAN", "program": "dft", "energy_above_hull_meV_per_atom": 60, "magnetic_order": "none"}, "notes_on_the_results": {"notes": ["The free electrons' plasma energy is 2.41 eV (2.5 along a, 2.4 along b and 2.3 perpendicular to the ab plane). The mean ε₁ first rises through zero at 1.17 eV, but with an ε₂ of 2.1 that is too damped to count as a plasmon. With such a loss a zero counts only if its width is under a fifth of its energy, and this one's width is 0.31 eV. The lowest zero that is sharp, or has little loss, is the plasmon at 12.93 eV.", "Up to 8 eV, the mean ε₂ of the transitions between bands has a local peak of 6.7 at 2.3 eV. It is already over 1 at 0.3 eV, the lowest energy that is looked at, so no onset is given. But it falls under 1 higher up. Counting only energies below 5 eV, it stays there longest from 1.36 eV, and that stretch ends at 1.78 eV. A clear window, in which it stays under 1 just above the plasmon, is looked for only where the plasmon lies under 5 eV.", "Between 0.5 and 5 eV, a small sphere of it in water absorbs with its most prominent peak at 1.01 eV, where its cross-section for each volume is 31 μm² per μm³ and ε is −3.5 + 3.0i for the polarisation that absorbs most. The sphere's plasmon needs ε₁ near −3.5 and a small ε₂.", "From 1.12 eV to 1.18 eV, ε₁ is negative for one polarisation and positive for another. But to count as hyperbolic it has to be larger in size than ε₂ in both, and no such range is 0.05 eV wide. Within that stretch it comes nearest at 1.16 eV, where ε is −0.47 + 2.1i at 7° from a and 0.41 + 2.3i nearly perpendicular to the ab plane.", "The remaining notes are on the crystal's structure and ground state.", "The ground state's Fermi level lies about 0.5 eV below a gap of about 1.2 eV, with 1 hole between them for every 12 atoms."]}, "run_times": {"this_property": ["r²SCAN single point with independent-particle optics (12 atoms, 420 k-points, 130 bands, k·p interpolation between the k-points): 57 s on 16 vCPUs (AMD EPYC)."]}}